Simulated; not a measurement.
{"formula": "AuGa5", "space_group": "C2/m", "property": "orbital make-up of the electronic states", "method": {"name": "r²SCAN, with Löwdin's projections of the states", "program": "our DFT code", "known_error": "In our tests on 61 crystals, our DFT code and VASP agreed within 0.05 eV on a centre and 1 point on a share nine times in ten, but another choice of orbitals often changes a share by 10 to 60% of itself, and typically moves a centre by 0.1 eV, or by 0.3 for an early metal's d and 0.7 for a metal's p."}, "notes": ["Our DFT code projects the states on free atoms' orbitals, made orthogonal by Löwdin's method, and our own script averages over energy, so counts and shares are approximate.", "A shell's centre is the mean energy of the middle 80% of its filled states, over all its element's atoms, and its marks are the means around their 10% and 90% points. Its count includes its share of the bonds, so a formally empty shell has one too.", "Energies are from the Fermi level, and states are counted down to −12 eV, or −17 for Ga 4s and Ga 4p. A shell may have gaps between its marks, so its centre is a mean and needn't be a level. Weight in a distant band can pull a mark far out, and the centre too.", "Densities of states are of both spins, and are converged to about 5%, except beside narrow peaks and in dips. Those at the Fermi level are averaged over about 0.1 eV, so beside a steep edge they take in its tail.", "The rest of the states lies in shells that aren't named, such as most elements' outer s, or in no orbital, as between the atoms. Most metals' empty p shells aren't projected on, so their neighbours' counts and shares take in part of that weight.", "These states are calculated without spin–orbit coupling, which would split Au 5d."], "values": {"filled_shells": {"Au 5d": {"electrons_per_atom": 9.4, "centre_eV": -6.0, "lower_mark_eV": -7.1, "upper_mark_eV": -4.1}, "Ga 4s": {"electrons_per_atom": 1.2, "centre_eV": -6.0, "lower_mark_eV": -10.2, "upper_mark_eV": -1.4}, "Ga 4p": {"electrons_per_atom": 1.9, "centre_eV": -4.35, "lower_mark_eV": -9.2, "upper_mark_eV": -0.9}}, "states_at_the_fermi_level_per_eV_per_atom": 0.3, "mean_states_per_eV_per_atom_in_ranges_from_the_fermi_level": {"−1.5 to 0 eV": 0.31, "−0.3 to 0 eV": 0.28, "0 to 0.3 eV": 0.32, "0 to 1.5 eV": 0.36}, "shares_at_the_fermi_level_percent": {"Ga 4p": 60, "Ga 4s": 28, "Au 5d": 5, "the rest": 7}, "states_at_the_fermi_level_per_eV_per_atom_of_its_element": {"Au 5d": 0.095, "Ga 4s": 0.1, "Ga 4p": 0.22}}, "structure": {"cell": {"a": 9.088, "b": 9.112, "c": 6.812, "beta": 129.34}, "sites": [["Au", "4g", 0, 0.2485, 0], ["Ga", "4f", 0.25, 0.25, 0.5], ["Ga", "4i", 0.2295, 0, 0.2463], ["Ga", "4i", 0.4972, 0, 0.7752], ["Ga", "8j", 0.1333, 0.1418, 0.7657]], "relaxed_in": "r²SCAN", "starting_structure": "a calculated one from the Alexandria database"}, "ground_state": {"method": "r²SCAN", "program": "our DFT code", "energy_above_hull_meV_per_atom": 113, "magnetic_order": "none"}, "notes_on_the_results": {"notes": ["Within 1.5 eV of the Fermi level the density of states, per eV and atom and averaged over about 0.1 eV, is highest (0.39) at +0.60 eV. Within 1.5 eV of the Fermi level it is lowest (0.26) at −0.95 eV."]}, "run_times": {"this_property": ["Our DFT code, r²SCAN single point with density of states (12 atoms, 7×7×7 k-mesh, 1,872-point k-mesh for the density of states): 42 s on 16 vCPUs (AMD EPYC)."]}}